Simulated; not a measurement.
{"formula": "C9H18N2O3S", "space_group": "P2_1", "property": "band gap", "method": {"name": "HSE06, without phonons or spin–orbit coupling, but for the values that name the coupling", "program": "dft", "known_error": "In our tests on crystals of molecules or rare-gas atoms, HSE06's gap was 2 to 4.6 eV narrower than our G₀W₀'s and 3.8 narrower than one measured band gap, though 0.3 above one edge of absorption."}, "notes": ["HSE06's band edges were sought on its k-mesh, at points where the ground state's bands lie at or near their edges, and where its own levels pointed to a narrower gap. So a place that symmetry doesn't fix is usually taken from those bands, and is only rough.", "Coordinates of k are in the reciprocal axes of the conventional cell."], "values": {"band_gap_eV": 6.26, "gap_type": "indirect", "valence_top_at": "zone-boundary point k = (0, 0, 0.5)", "conduction_bottom_at": "near k = (0.42, 0.33, −0.17)", "least_direct_gap_eV": 6.3, "least_direct_gap_at": "zone-boundary point k = (0, 0, 0.5)", "band_gap_with_spin_orbit_eV": 6.26}, "structure": {"cell": {"a": 5.558, "b": 10.974, "c": 8.56, "beta": 94.21}, "sites": [["C", "2a", 0.026, 0, 0.3543], ["C", "2a", 0.0437, 0.4192, 0.3768], ["C", "2a", 0.0977, 0.2834, 0.1558], ["C", "2a", 0.1609, 0.3711, 0.0257], ["C", "2a", 0.1607, 0.4747, 0.5283], ["C", "2a", 0.3262, 0.6253, 0.1616], ["C", "2a", 0.3716, 0.4013, 0.6025], ["C", "2a", 0.4238, 0.4159, 0.0456], ["C", "2a", 0.4554, 0.5544, 0.0401], ["H", "2a", 0.0353, 0.4479, 0.0247], ["H", "2a", 0.0602, 0.5458, 0.7481], ["H", "2a", 0.0958, 0.7639, 0.8527], ["H", "2a", 0.0984, 0.9131, 0.3173], ["H", "2a", 0.1247, 0.3247, 0.9133], ["H", "2a", 0.1726, 0.0567, 0.4043], ["H", "2a", 0.1345, 0.6022, 0.1557], ["H", "2a", 0.1954, 0.1978, 0.1464], ["H", "2a", 0.3162, 0.2951, 0.3675], ["H", "2a", 0.3087, 0.31, 0.6298], ["H", "2a", 0.337, 0.7229, 0.1365], ["H", "2a", 0.3515, 0.0756, 0.9456], ["H", "2a", 0.3901, 0.5897, 0.9248], ["H", "2a", 0.4031, 0.0602, 0.6631], ["H", "2a", 0.4411, 0.4455, 0.7103], ["H", "2a", 0.5103, 0.3832, 0.1564], ["H", "2a", 0.4722, 0.8766, 0.0455], ["H", "2a", 0.5205, 0.3932, 0.5267], ["O", "2a", 0.0788, 0.7014, 0.4206], ["O", "2a", 0.1497, 0.9587, 0.6837], ["O", "2a", 0.4404, 0.6612, 0.6024], ["N", "2a", 0.1674, 0.3315, 0.3105], ["N", "2a", 0.432, 0.6024, 0.3211], ["S", "2a", 0.2787, 0.6237, 0.4705]], "relaxed_in": "r²SCAN+rVV10", "starting_structure": "a measured one from the Crystallography Open Database"}, "ground_state": {"method": "r²SCAN+rVV10", "program": "dft", "energy_above_hull_meV_per_atom": 142, "band_gap_eV": 5.14, "magnetic_order": "none"}, "notes_on_the_results": {"notes": ["Spin–orbit coupling doesn't change the gap in r²SCAN on this structure, and so is taken not to change HSE06's.", "The remaining notes are on the crystal's structure and ground state.", "Its volume ends 6% smaller than in the measured structure from which it began. The calculation leaves out thermal and zero-point expansion."]}, "run_times": {"this_property": ["HSE06 single point with band energies (66 atoms, 12 k-points, bands at 7 k-points): 53 s on 16 vCPUs (Intel Xeon).", "r²SCAN single point, 2 runs (66 atoms): 12 s (24 k-points) and 33 s (84 k-points) on 16 vCPUs (Intel Xeon).", "r²SCAN single point with band energies, 3 runs (66 atoms, 24 k-points): from 16 s (bands at 10 k-points) to 52 s (bands at 75 k-points) on 16 vCPUs (Intel Xeon), summing to 99 s.", "r²SCAN+SOC single point with band energies (66 atoms, 24 k-points, with a search for the band edges over many further k-points): 4.2 min on 16 vCPUs (Intel Xeon).", "Together these used 2.0 vCPU-hours.", "Of these, the runs added for a study of the band edges with spin–orbit coupling (methods run: r²SCAN, r²SCAN+SOC) used 1.8 vCPU-hours.", "A calculation may also rest on runs that weren't added for it."]}}